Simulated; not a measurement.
{"formula": "Rb3ScCr2Se6", "space_group": "C2/m", "property": "magnetocrystalline anisotropy and orbital moments", "method": {"name": "r²SCAN with spin–orbit coupling, in the projected form, by second variation", "program": "dft", "known_error": "On insulators with first-row d³ or high-spin d⁵ ions in our tests, it missed the measured anisotropy by up to 0.35 meV per magnetic atom. On eight of those in the DFT code, second variation missed by up to 0.13 meV, which was half of that crystal's measured value, and gave the wrong sign for one with a tiny anisotropy. r²SCAN has no unique form for spins that can tilt. On 60 random magnets with small cells, in the DFT code but with older PAW data and coarser k-meshes, the spin–orbit part in its multicollinear form, which we trust less, differed from the projected form's by a median of 21%, and had the other sign for 6. In the projected form, second variation came within 10% of self-consistent runs for 56 of the 58 of those that had both."}, "notes": ["These values belong to the calculated collinear order, which may well not be the real one, and another order would have others.", "The anisotropy is for 0 K, and includes the dipolar energy. We haven't tested the orbital moments against measurements.", "An element's sites are numbered as they come in the structure.", "The remaining notes are on the crystal's structure and ground state.", "Without a U, the gap in r²SCAN+rVV10 of a compound with moments on an open d shell can be several times too narrow.", "r²SCAN+rVV10 can choose the wrong magnetic order, or give one to a crystal that really has none."], "caution": "Some of these results are doubtful; see the notes after them.", "values": {"anisotropy_constant_MJ_per_m3": 0.015, "anisotropy_energy_meV_per_magnetic_atom": 0.014, "easy_axis": "[0.40 0 1]", "hard_axis": "b", "direction_is_clear_of_the_known_error": false, "spin_magnetisation_T": 0.23, "orbital_moments_μB": {"spins along [0.40 0 1]": {"Sc": 0.002, "Cr": 0.003, "Se1": 0.004, "Se2": 0.004}, "spins along [1 0 −0.05]": {"Sc": 0.001, "Cr": 0.001, "Se1": 0.005, "Se2": 0.003}}}, "structure": {"cell": {"a": 6.723, "b": 11.642, "c": 8.075, "beta": 106.15}, "sites": [["Rb", "2a", 0, 0, 0], ["Rb", "4g", 0, 0.3379, 0], ["Sc", "2d", 0, 0.5, 0.5], ["Cr", "4h", 0, 0.1669, 0.5], ["Se", "4i", 0.2124, 0, 0.6778], ["Se", "8j", 0.2335, 0.3265, 0.6796]], "relaxed_in": "r²SCAN+rVV10", "starting_structure": "a calculated one from the Alexandria database"}, "ground_state": {"method": "r²SCAN+rVV10", "program": "dft", "energy_above_hull_meV_per_atom": 19, "magnetic_order": "ferromagnetic", "kind_of_order_is_decided_in_this_method": false}, "notes_on_the_results": {"notes": ["Spin–orbit coupling is added to the collinear state by second variation. In r²SCAN the spin moments within atomic spheres are Cr 2.97, Se1 −0.07, Se2 −0.07 μB. Without spin–orbit coupling, and on a rough k-mesh, the gap is about 1.4 eV.", "The easiest direction comes out as [0.40 0 1]. Spins along [1 0 −0.05] cost 0.0144 meV per magnetic atom more, and along b, the hardest, 0.0151. The barrier between the first two is K = 0.0152 MJ/m³, to within about 0.0002 from the k-points and their smearing. K is less than semilocal functionals usually miss by in an insulator, so which direction is easier isn't settled.", "In meV per magnetic atom, the energy along [1 0 −0.05] less that along [0.40 0 1] is made of +0.0371 from spin–orbit coupling in second variation and −0.0227 from the dipolar fields between the atoms (without a sample's shape). Half the change in each element's spin–orbit energy is Rb −0.0025, Sc −0.0012, Cr +0.0150, Se +0.0259. That splits what two elements cause together equally between them, and would add up to the first part if second order were exact.", "Orbital moments are means over a site's atoms, projected on orthogonalised (Löwdin) atomic orbitals, in second variation, and positive where parallel to the atom's spin.", "The anisotropy field 2|K|/M would be 0.166 T and the hardness 0.60, but no field, magnetic hardness or energy product is given as a value, since K's sign isn't settled.", "The dipolar part is summed over the spin density of the run without spin–orbit coupling. It leaves out each atom's field on itself, taking an atom to be all the points that lie nearest to it. With touching spheres as the atoms, it would be −0.0214 meV per magnetic atom, in place of −0.0227.", "In its projected form, r²SCAN sees the spin density only along the direction that is being tested, so a tilt of the spins away from that direction has no exchange field.", "The finest k-mesh has 240 points, with a smearing of 0.05 eV. The directions are compared by their free energies at that smearing. The PAW data and the cutoff, of 528 eV, are the defaults of the DFT code.", "The remaining notes are on the crystal's structure and ground state.", "The magnetic order is undecided, since the lowest states are too close to rank with confidence.", "The gap depends on the order: in r²SCAN+rVV10 and on the same k-points, another state, with opposed spins and no net moment, has a gap that is 0.08 eV wider."]}, "run_times": {"this_property": ["r²SCAN single point (12 atoms, 30 k-points, spin-polarised): 15 s on 4 vCPUs (Intel Xeon).", "NumPy and SciPy, dipolar sum over the spin density: 8 s on 4 vCPUs (Intel Xeon).", "r²SCAN single point with force-theorem magnetic anisotropy, continued from the converged state, 2 runs (12 atoms, 30 k-points, spin-polarised): 41 s and 2.0 min (240-point k-mesh for the non-self-consistent bands) on 4 vCPUs (Intel Xeon).", "Together these used 12 vCPU-minutes."]}}